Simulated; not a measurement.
{"formula": "FeSiO3", "space_group": "Pbca", "property": "altermagnetism and spin splitting", "method": {"name": "r²SCAN+U (U = 2.5 eV on Fe)", "program": "dft", "known_error": "Its classing of a given order agreed with a second analysis for all 137 antiferromagnets in our tests, so it is as sure as the calculated order and structure."}, "notes": ["The remaining notes are on the crystal's structure and ground state.", "The measured crystal that matches it was made under high pressure, and may be only metastable at normal pressure.", "In our tests on oxides, the gap in r²SCAN with a U missed measured ones by 0.5 eV on average, and was about as often too wide as too narrow.", "r²SCAN+U can choose the wrong magnetic order, or give one to a crystal that really has none."], "values": {"is_altermagnet": false, "largest_spin_moment_within_a_sphere_μB": 3.48, "best_other_order_less_best_altermagnet_meV_per_magnetic_atom": -0.7}, "structure": {"cell": {"a": 5.258, "b": 18.475, "c": 9.092}, "sites": [["Fe", "8c", 0.1261, 0.1246, 0.1551], ["Fe", "8c", 0.1297, 0.1226, 0.5126], ["Si", "8c", 0.049, 0.7265, 0.6609], ["Si", "8c", 0.2151, 0.0262, 0.8337], ["O", "8c", 0.0381, 0.6863, 0.1587], ["O", "8c", 0.0562, 0.6863, 0.504], ["O", "8c", 0.0803, 0.552, 0.7039], ["O", "8c", 0.183, 0.1969, 0.7349], ["O", "8c", 0.1918, 0.5662, 0.9807], ["O", "8c", 0.2174, 0.5617, 0.3348]], "relaxed_in": "r²SCAN+U (U = 2.5 eV on Fe)", "starting_structure": "a measured one from the Crystallography Open Database"}, "ground_state": {"method": "r²SCAN+U", "program": "dft", "energy_above_hull_meV_per_atom": 0, "magnetic_order": "antiferromagnetic"}, "notes_on_the_results": {"notes": ["In the calculated order, spins are parallel out to 3.25 Å, and opposed in all of the Fe2–Fe2 pairs at 4.74 Å and in all of the Fe1–Fe2 pairs at 4.85 Å. An element's sites are numbered as they come in the structure. The real crystal's pattern can be another.", "It isn't an altermagnet, since an inversion takes one spin's atoms to the other's, which makes the two spins' bands the same at every k-point. Of the orders that were searched, the best altermagnet lies 0.7 meV per Fe higher. That compares the best order of each sort on the structure and k-points of the search's rougher runs, and so leaves out what each gains by relaxing."]}}